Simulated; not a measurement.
{"material": "amorphous SiO₂/largely crystalline HfO₂ with an oxide layer of 75% Be and 25% Ga", "family": "dipole layers between amorphous silica and largely crystalline hafnia", "design": {"dopant": "Ga", "codopant": "Be", "share": 75}, "added_cations_1e14_per_cm2": {"Be": 5.44, "Ga": 1.81}, "method": "Learned potentials made this structure. NEP89 quenched the two films, and PET-MAD relaxed them, and then, with every mass set to 25 u, melted the middle of the stack at 5000 K, held it at 3200 K for 4.5 ps, cooled it to 1400 K in 9 ps and then to 100 K, and relaxed it. r²SCAN at 500 eV (PAW, Γ point, dipole correction) then relaxed it for up to 12 steps, towards 0.12 eV/Å. Atoms tagged 0 stayed where the potentials put them, and those tagged 2 moved as one body. The undoped stacks' and crystalline oxides' values were calculated beforehand in the DFT code, with the same PAW files. A threshold shift is the vacuum step of a blank, which is the same stack with a layer of HfO₂, less this stack's.", "check_against_measurements": "This method missed its check: for six elements, differences between mean shifts were 0.32 V off, where 0.25 was allowed and predicting no change gives 0.44. That supports a large change's direction, and not its size. The other quantities are unchecked. No measured shift was compared for Be. No measured shift was compared for Ga.", "limits": "There is no silicon channel, gate metal or fixed charge, and the layer was put at the interface by hand. The potentials have no explicit long-range electrostatics. PET-MAD's energies favour large dipoles more than r²SCAN's do, so it probably exaggerates differences between layers. The slab's free faces can set its gap. The melt's height is fixed by an assumed volume for each oxide, which the added thickness mostly repeats.", "note": "This is one small glass. Its step scatters from glass to glass by 0.6 to 1.2 V, depending on the layer, so only the mean of many is a prediction. A state's shares are as the DFT code divides it among the atoms, and another division would give other shares.", "zero_of_the_shifts": "The blank only adds HfO₂ to HfO₂, which should shift nothing, yet its vacuum step lies 0.26 ± 0.05 V from that of the stack with no layer, for an unknown cause. So the zero of these shifts is unsure by about that much, and those from the blank were mostly more negative than the measured ones.", "threshold_shift_of_all_cells_V": {"mean": 0.144, "standard_error": 0.078, "cells": 127, "mean_from_the_stack_with_no_layer": 0.412}, "r2SCAN": {"vacuum_step_hafnia_less_silica_eV": 0.814, "slab_gap_eV": 3.406, "highest_filled_state_shares": {"Si": 0.0, "O": 0.95, "Hf": 0.05, "Be": 0.0, "Ga": 0.0}, "lowest_empty_state_shares": {"Si": 0.19, "O": 0.66, "Hf": 0.03, "Be": 0.05, "Ga": 0.07}, "threshold_shift_V": -1.665, "largest_force_left_eV_per_angstrom": 0.037, "dopants": {"Be": {"effective_coordination_number": 3.02, "oxygen_bond_angstrom": 1.58, "share_of_its_oxygens_on_Si": 0.38, "share_of_its_oxygens_on_Hf": 0.62}, "Ga": {"effective_coordination_number": 3.88, "oxygen_bond_angstrom": 1.852, "share_of_its_oxygens_on_Si": 0.43, "share_of_its_oxygens_on_Hf": 0.43}}, "Si_O_Si_bridges": 42, "oxygens_on_one_Si": 12, "O_O_bonds": 0}, "structure_from_the_learned_potentials": {"cell_angstrom": [10.5, 10.5, 28.0], "elements": "Si O Si O O O O O O Si O O O O Si Si O Si O Si O O O O Si O Si Si O O Si O O Si Si Si O O O Si O Si O O O Si Si Si Si O O O O O O O O O O O Si Si O O Si O O Si O O O O O O O Hf Hf O O Hf O O O Hf O O Hf O Hf O O Hf O Hf O O Hf Hf O O Hf O O Hf O O O O Hf Hf Hf O O O O O Hf O Hf O O O O O O O O Hf Hf O O O Hf Hf Hf O O O O O O Hf Hf O Be Be O Ga O O Be O Be O O Be Be O O Ga O", "tags": "00010100001101010001111001111001111101100101001000011001000111011110001111212111112121212121211111221211212122221112212222211211122122121222122211111111111111111", "positions_angstrom": [[9.522, 5.212, 6.514], [1.116, 10.161, 7.724], [8.882, 2.516, 6.507], [2.342, 8.978, 11.548], [2.77, 6.05, 5.682], [8.73, 1.471, 10.48], [8.828, 3.955, 5.73], [6.67, 3.954, 9.08], [2.35, 8.626, 5.799], [1.227, 9.735, 6.135], [2.97, 1.509, 16.987], [8.096, 2.819, 12.572], [7.623, 1.512, 6.24], [4.382, 8.485, 9.968], [9.323, 7.994, 6.454], [3.341, 4.463, 9.256], [2.025, 3.406, 5.419], [4.542, 7.228, 8.965], [2.175, 1.933, 7.47], [3.5, 9.575, 10.683], [7.188, 9.779, 10.553], [0.928, 1.813, 9.723], [2.708, 2.256, 11.686], [5.944, 7.46, 8.146], [6.15, 8.318, 6.766], [1.451, 6.938, 12.926], [7.444, 8.313, 11.294], [9.789, 8.068, 9.586], [2.958, 0.335, 9.638], [8.635, 5.38, 7.882], [1.447, 2.0, 6.012], [8.389, 7.509, 10.204], [6.068, 2.18, 11.018], [3.336, 5.362, 16.084], [9.097, 2.821, 11.291], [1.448, 2.899, 10.869], [1.71, 0.561, 5.292], [4.215, 3.084, 9.56], [2.023, 5.663, 15.182], [3.375, 7.465, 6.25], [9.518, 6.581, 5.671], [6.579, 2.249, 12.589], [7.717, 8.217, 6.346], [4.237, 5.772, 9.638], [3.365, 7.484, 7.875], [2.111, 4.739, 6.395], [1.01, 8.186, 12.041], [8.258, 4.146, 8.857], [6.875, 0.624, 7.406], [3.033, 4.495, 7.691], [9.944, 7.774, 7.96], [5.802, 8.48, 14.264], [0.132, 2.969, 11.802], [5.924, 9.937, 6.858], [8.842, 2.826, 8.105], [9.814, 9.682, 9.886], [4.935, 7.755, 5.795], [0.576, 4.932, 6.894], [10.242, 9.147, 5.765], [0.441, 7.571, 10.615], [8.436, 0.024, 9.836], [5.794, 2.683, 9.503], [5.98, 1.523, 8.399], [8.164, 8.757, 12.671], [1.44, 5.533, 13.671], [8.894, 4.124, 10.338], [6.165, 7.438, 11.683], [1.67, 0.915, 8.622], [10.326, 1.927, 6.135], [8.086, 10.448, 8.251], [1.967, 4.232, 10.09], [2.457, 4.564, 12.853], [7.247, 4.246, 15.499], [0.262, 9.194, 13.038], [1.403, 4.599, 22.704], [8.117, 10.323, 17.344], [8.408, 6.044, 21.174], [9.91, 1.367, 14.027], [8.422, 9.737, 15.317], [10.187, 7.188, 18.421], [6.904, 6.601, 16.827], [1.301, 0.883, 19.056], [6.651, 2.208, 20.698], [10.082, 2.281, 18.438], [1.396, 2.156, 22.641], [4.274, 4.29, 15.259], [3.152, 3.451, 22.28], [1.423, 6.316, 19.135], [6.653, 3.458, 22.284], [1.145, 3.417, 18.664], [4.906, 9.85, 22.7], [3.05, 2.869, 18.51], [10.15, 7.451, 20.683], [3.11, 7.187, 18.436], [8.411, 0.931, 19.054], [3.559, 9.226, 18.096], [10.378, 10.171, 14.731], [1.823, 10.253, 17.523], [6.656, 10.178, 20.887], [8.409, 9.856, 22.698], [6.504, 2.297, 18.576], [3.156, 4.922, 20.888], [4.958, 6.665, 19.028], [6.834, 7.53, 18.617], [10.152, 10.177, 20.876], [4.964, 3.474, 18.507], [3.151, 2.201, 20.692], [10.488, 4.843, 13.811], [4.906, 0.793, 21.178], [10.156, 8.705, 22.266], [1.404, 0.79, 21.165], [10.144, 2.205, 20.686], [1.194, 8.353, 17.661], [3.005, 4.938, 17.58], [8.244, 3.461, 18.494], [8.404, 2.163, 22.65], [4.906, 6.041, 21.177], [1.893, 2.622, 14.854], [3.157, 8.704, 22.27], [6.666, 7.456, 20.692], [3.159, 7.45, 20.688], [3.158, 10.174, 20.88], [4.9, 4.602, 22.708], [10.149, 0.481, 16.978], [8.676, 8.6, 18.313], [1.405, 7.408, 22.636], [5.004, 0.83, 19.065], [10.461, 3.105, 14.756], [8.299, 4.881, 17.019], [8.415, 7.412, 22.649], [6.655, 4.929, 20.895], [9.824, 6.12, 16.839], [8.404, 0.797, 21.172], [1.405, 6.036, 21.17], [3.515, 3.153, 13.744], [4.899, 2.159, 22.654], [9.806, 3.302, 16.551], [4.911, 7.409, 22.647], [8.405, 4.606, 22.705], [10.154, 4.923, 20.884], [6.234, 9.285, 17.811], [6.661, 8.706, 22.276], [10.151, 3.452, 22.276], [1.407, 9.85, 22.691], [3.583, 1.348, 10.856], [4.716, 0.437, 13.177], [4.3, 0.156, 11.625], [7.223, 9.624, 13.952], [5.81, 5.997, 14.073], [4.015, 6.861, 16.335], [2.676, 1.21, 15.391], [1.75, 10.385, 15.445], [4.92, 10.006, 18.277], [8.346, 6.138, 19.023], [3.822, 1.152, 14.151], [5.912, 7.204, 13.152], [6.044, 4.497, 14.587], [6.861, 1.286, 16.92], [6.333, 0.733, 13.238], [5.7, 7.104, 15.571], [5.614, 3.299, 13.35]]}, "structure_after_r2SCAN": {"cell_angstrom": [10.5, 10.5, 28.0], "elements": "Si O Si O O O O O O Si O O O O Si Si O Si O Si O O O O Si O Si Si O O Si O O Si Si Si O O O Si O Si O O O Si Si Si Si O O O O O O O O O O O Si Si O O Si O O Si O O O O O O O Hf Hf O O Hf O O O Hf O O Hf O Hf O O Hf O Hf O O Hf Hf O O Hf O O Hf O O O O Hf Hf Hf O O O O O Hf O Hf O O O O O O O O Hf Hf O O O Hf Hf Hf O O O O O O Hf Hf O Be Be O Ga O O Be O Be O O Be Be O O Ga O", "tags": "00010100001101010001111001111001111101100101001000011001000111011110001111212111112121212121211111221211212122221112212222211211122122121222122211111111111111111", "positions_angstrom": [[9.522, 5.212, 6.514], [1.116, 10.161, 7.724], [8.882, 2.516, 6.507], [2.167, 8.923, 11.357], [2.77, 6.05, 5.682], [8.69, 1.417, 10.46], [8.828, 3.955, 5.73], [6.67, 3.954, 9.08], [2.35, 8.626, 5.799], [1.227, 9.735, 6.135], [2.79, 1.389, 16.833], [8.002, 2.788, 12.497], [7.623, 1.512, 6.24], [4.346, 8.516, 9.909], [9.323, 7.994, 6.454], [3.32, 4.465, 9.259], [2.025, 3.406, 5.419], [4.542, 7.228, 8.965], [2.175, 1.933, 7.47], [3.408, 9.536, 10.647], [7.109, 9.714, 10.487], [0.908, 1.801, 9.706], [2.706, 2.208, 11.626], [5.944, 7.46, 8.146], [6.15, 8.318, 6.766], [1.472, 6.892, 12.864], [7.313, 8.193, 11.142], [9.713, 7.991, 9.578], [2.965, 0.339, 9.605], [8.635, 5.38, 7.882], [1.447, 2.0, 6.012], [8.263, 7.43, 10.038], [5.996, 2.063, 10.96], [3.201, 5.242, 15.936], [9.061, 2.766, 11.271], [1.432, 2.887, 10.868], [1.71, 0.561, 5.292], [4.216, 3.115, 9.525], [1.864, 5.476, 15.056], [3.375, 7.465, 6.25], [9.518, 6.581, 5.671], [6.504, 2.165, 12.537], [7.717, 8.217, 6.346], [4.2, 5.785, 9.636], [3.365, 7.484, 7.875], [2.111, 4.739, 6.395], [0.906, 8.097, 11.986], [8.258, 4.146, 8.857], [6.875, 0.624, 7.406], [3.033, 4.495, 7.691], [9.944, 7.774, 7.96], [5.612, 8.392, 14.024], [0.099, 2.878, 11.786], [5.924, 9.937, 6.858], [8.842, 2.826, 8.105], [9.752, 9.594, 9.922], [4.935, 7.755, 5.795], [0.576, 4.932, 6.894], [10.242, 9.147, 5.765], [0.301, 7.402, 10.607], [8.394, -0.037, 9.844], [5.776, 2.685, 9.489], [5.98, 1.523, 8.399], [8.03, 8.537, 12.537], [1.317, 5.449, 13.534], [8.91, 4.086, 10.326], [6.015, 7.319, 11.454], [1.67, 0.915, 8.622], [10.326, 1.927, 6.135], [8.086, 10.448, 8.251], [1.927, 4.206, 10.045], [2.307, 4.449, 12.707], [7.206, 4.1, 15.195], [0.115, 9.095, 12.936], [1.18, 4.372, 22.454], [7.908, 10.128, 17.128], [8.185, 5.817, 20.924], [9.742, 1.288, 13.883], [8.281, 9.52, 15.133], [9.985, 7.035, 18.192], [6.696, 6.396, 16.583], [1.035, 0.652, 18.819], [6.428, 1.981, 20.448], [9.908, 2.1, 18.228], [1.174, 1.928, 22.391], [4.174, 4.208, 15.128], [2.929, 3.224, 22.03], [1.2, 6.148, 18.882], [6.43, 3.231, 22.034], [0.966, 3.228, 18.492], [4.683, 9.622, 22.45], [2.887, 2.741, 18.345], [9.927, 7.224, 20.433], [2.903, 7.022, 18.247], [8.202, 0.735, 18.803], [3.37, 9.046, 17.876], [10.218, 10.116, 14.638], [1.676, 10.08, 17.315], [6.433, 9.951, 20.637], [8.186, 9.629, 22.448], [6.317, 2.095, 18.332], [2.933, 4.695, 20.638], [4.745, 6.468, 18.79], [6.619, 7.325, 18.378], [9.93, 9.95, 20.627], [4.806, 3.309, 18.282], [2.928, 1.974, 20.442], [10.342, 4.812, 13.619], [4.683, 0.565, 20.928], [9.933, 8.478, 22.016], [1.181, 0.562, 20.916], [9.922, 1.978, 20.437], [0.956, 8.219, 17.411], [2.852, 4.814, 17.422], [8.047, 3.257, 18.234], [8.181, 1.936, 22.4], [4.683, 5.813, 20.927], [1.733, 2.515, 14.684], [2.935, 8.476, 22.02], [6.443, 7.229, 20.442], [2.937, 7.222, 20.438], [2.935, 9.947, 20.63], [4.677, 4.374, 22.458], [9.949, 0.318, 16.716], [8.44, 8.414, 18.111], [1.183, 7.181, 22.386], [4.823, 0.614, 18.81], [10.309, 3.05, 14.567], [8.141, 4.728, 16.802], [8.193, 7.185, 22.399], [6.432, 4.702, 20.645], [9.641, 5.975, 16.596], [8.181, 0.569, 20.922], [1.182, 5.808, 20.92], [3.393, 3.07, 13.659], [4.676, 1.931, 22.404], [9.704, 3.18, 16.365], [4.688, 7.182, 22.397], [8.182, 4.379, 22.455], [9.932, 4.696, 20.634], [6.01, 9.054, 17.493], [6.438, 8.479, 22.026], [9.929, 3.225, 22.026], [1.184, 9.622, 22.441], [3.59, 1.275, 10.868], [4.653, 0.33, 13.196], [4.2, 0.05, 11.652], [7.103, 9.466, 13.782], [5.682, 5.903, 13.85], [3.836, 6.758, 16.118], [2.528, 1.115, 15.257], [1.625, 10.285, 15.249], [4.735, 9.815, 17.996], [8.129, 5.934, 18.757], [3.741, 1.087, 14.107], [5.756, 7.108, 12.939], [5.98, 4.419, 14.358], [6.659, 1.08, 16.661], [6.27, 0.648, 13.17], [5.512, 7.006, 15.359], [5.49, 3.213, 13.211]]}, "run_times": ["melt and quench of 2 cells with the learned potential PET-MAD, 64 runs (161 atoms): 1,880 to 5,848 s each on 4 vCPUs (AMD EPYC, Intel Xeon).", "r²SCAN relaxation, 127 runs (161 atoms): 128 to 845 s each on 16 vCPUs (AMD EPYC, Intel Xeon).", "HSE06 single point, 4 runs (161 atoms): 317 to 617 s each on 16 vCPUs (AMD EPYC)."]}